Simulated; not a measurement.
{"formula": "Bi2GaSe4Cl", "space_group": "C2/m", "property": "spin–orbit splittings at the band edges", "method": {"name": "r²SCAN with spin–orbit coupling", "program": "dft", "known_error": "In our tests on 11 semiconductors with no atom heavier than tellurium, r²SCAN's split-off energies were typically 5% under the measured ones (in Carrier and Wei, arXiv:cond-mat/0403409), while its gaps are usually too narrow, and its spin splittings have had only one test against measurement (Sakano et al., arXiv:1205.3005)."}, "notes": ["The bands, and so the gap, were made self-consistent with spin–orbit coupling, with no atom moved.", "The crystal has an inversion, which with time reversal keeps every level twofold, so no band's spins are split.", "Coordinates of k are in the reciprocal axes of the conventional cell.", "The remaining notes are on the crystal's structure and ground state.", "Without spin–orbit coupling, the gap in r²SCAN+rVV10 of a compound of Pb, Bi or Po can be far wider than the real one, as it is in PbTe and Bi₂Te₃.", "With spin–orbit coupling a gap in r²SCAN+rVV10 is usually too narrow, so it needn't be nearer the real one than the gap without."], "structure": {"cell": {"a": 12.611, "b": 3.962, "c": 9.126, "beta": 118.12}, "sites": [["Bi", "4i", 0.1993, 0, 0.7368], ["Ga", "2a", 0, 0, 0], ["Se", "4i", 0.1588, 0, 0.3019], ["Se", "4i", 0.3851, 0, 0.0618], ["Cl", "2d", 0, 0.5, 0.5]], "relaxed_in": "r²SCAN+rVV10", "starting_structure": "a calculated one from the Open Quantum Materials Database"}, "values": {"r²SCAN_gap_without_the_coupling_eV": 1.2, "r²SCAN_gap_with_the_coupling_eV": 1.02, "valence_top_at": "Γ", "conduction_bottom_at": "near k = (0.4, 0, −0.36)", "valence_spin_splitting_meV": 0, "valence_spin_splitting_coefficient_α_eV_Å": 0, "conduction_spin_splitting_meV": 0, "conduction_spin_splitting_coefficient_α_eV_Å": 0}, "ground_state": {"method": "r²SCAN+rVV10", "program": "dft", "energy_above_hull_meV_per_atom": 49, "magnetic_order": "none"}, "notes_on_the_results": {"notes": ["Without the coupling, neither edge is a threefold level that lies clear of the other bands, so no split-off energy is given."]}, "run_times": {"this_property": ["r²SCAN single point, 2 runs (8 atoms): 3 s (48 k-points) and 7 s (200 k-points) on 4 vCPUs (AMD EPYC).", "r²SCAN single point with band energies, 4 runs (8 atoms, 48 k-points): from 5 s (bands at 26 k-points) to 9 s (bands at 106 k-points) on 4 vCPUs (AMD EPYC), summing to 26 s.", "r²SCAN+SOC single point with band energies (8 atoms, 48 k-points, with a search for the band edges over many further k-points): 19 s on 16 vCPUs (Intel Xeon).", "Together these used 7.5 vCPU-minutes."]}}